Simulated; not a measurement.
{"formula": "Ce4O4I3Br", "space_group": "P4mm", "property": "magnetic ground state among collinear orders", "method": {"name": "r²SCAN+rVV10", "program": "dft", "known_error": "On compounds of Ce, Yb and the actinides in our tests, it told rightly whether a magnet has a net moment or is an antiferromagnet in 29 of 41, and gave moments to 30 of 43 that have no magnetic order. Its competing phases and elements may have used any of our builds. Put on one zero, their energies agreed within 0.13 meV per atom in nine of ten, but about one magnetic run in fifty ended in another state."}, "notes": ["The moments are spins alone, and a site's is that within a sphere whose radius is about 0.4 of its atom's shortest bond.", "A label such as Ce1 counts that element's sites, in the structure's order.", "r²SCAN leaves the 4f electron of trivalent Ce at the Fermi level, which can make an insulator a metal. A partly filled 4f shell has several states in r²SCAN, and a calculation can end in one that is up to 0.1 eV per atom above the lowest.", "The ground state leaves out spin–orbit coupling, which may narrow or close its gap.", "Beside the open 4f shell of trivalent Ce, Eu or Yb, the gap in r²SCAN+rVV10 usually opens at the 4f levels, and was 4 to 8 times too narrow in our tests on five oxides.", "The moment on Ce is the spin alone, without the orbital moment, which opposes the spin and is usually larger."], "caution": "Some of these results are doubtful; see the notes after them.", "structure": {"cell": {"a": 4.096, "c": 17.507}, "sites": [["Ce", "1a", 0, 0, 0], ["Ce", "1a", 0, 0, 0.4775], ["Ce", "1b", 0.5, 0.5, 0.1344], ["Ce", "1b", 0.5, 0.5, 0.6119], ["O", "2c", 0.5, 0, 0.0675], ["O", "2c", 0.5, 0, 0.5453], ["I", "1a", 0, 0, 0.24], ["I", "1a", 0, 0, 0.7188], ["I", "1b", 0.5, 0.5, 0.8944], ["Br", "1b", 0.5, 0.5, 0.3908]], "relaxed_in": "r²SCAN+rVV10", "starting_structure": "a calculated one, made by putting other elements into a structure from the Materials Project or the Crystallography Open Database and relaxing it with the learned potential PET-OMat"}, "values": {"magnetic_order": "ferromagnetic", "kind_of_order_is_decided_in_this_method": false, "net_moment_μB_per_formula_unit": 4.0, "magnetisation_T": 0.16, "site_moments_μB": {"Ce1": 0.94, "Ce2": 0.94, "Ce3": 0.94, "Ce4": 0.93}, "list_of_orders_from_another_structure_or_filling": [{"order": "spins opposed in half of the Ce1–Ce3 pairs at 3.73 Å, half of the Ce2–Ce4 pairs at 3.74 Å, half of the Ce1–Ce1 pairs at 4.08 Å and half of the Ce2–Ce3 pairs at 6.74 Å", "energy_meV_per_magnetic_atom": -147}, {"order": "spins opposed in none of the Ce1–Ce3 pairs at 3.73 Å, none of the Ce2–Ce4 pairs at 3.74 Å, none of the Ce1–Ce1 pairs at 4.08 Å and all of the Ce2–Ce3 pairs at 6.74 Å", "energy_meV_per_magnetic_atom": -62}, {"order": "parallel spins with another filling of the orbitals", "energy_meV_per_magnetic_atom": -44}, {"order": "spins opposed in all of the Ce1–Ce3 pairs at 3.73 Å, all of the Ce2–Ce4 pairs at 3.74 Å, none of the Ce1–Ce1 pairs at 4.08 Å and none of the Ce2–Ce3 pairs at 6.74 Å", "energy_meV_per_magnetic_atom": -42}, {"order": "parallel spins", "energy_meV_per_magnetic_atom": 0}]}, "ground_state": {"method": "r²SCAN+rVV10", "program": "dft", "energy_above_hull_meV_per_atom": 4}, "notes_on_the_results": {"notes": ["By their coarse meshes of k-points, the list's energies can be several meV off.", "The magnetic order is undecided, since the lowest states are too close to rank with confidence. One of them has opposed spins and no net moment, and the values are for another.", "This is the lowest state found from 29 collinear starts. The list's distances and energies, per Ce, are from rougher runs with fewer k-points, on the structure to which parallel spins first relaxed. With the full k-points, the best other state (spins opposed in none of the Ce1–Ce3 pairs at 3.73 Å, none of Ce2–Ce4 at 3.74 Å, none of Ce1–Ce1 at 4.08 Å and all of Ce2–Ce3 at 6.74 Å) lies 0.1 meV per Ce higher. Relaxing the crystal in its magnetic order failed or led to another order, so its structure is not its own minimum. The list leaves out further states, from −53 up. In the list, the states at −44, −42 and 0 are metals.", "Parallel spins gain 170 meV per Ce on leaving the crystal's symmetry, under which the electrons share a degenerate level's orbitals equally. That comes from filling some of those orbitals rather than others, together with the distortion, and mostly from the filling if the atoms hardly move.", "Spin–orbit coupling, which the search of orders leaves out, splits an f shell's levels by itself, so the real crystal may gain nothing by distorting.", "A distortion to a lower symmetry shifts atoms by up to 0.02 Å, which is averaged out in the structure that is given.", "The list is from before parallel spins gained 170 meV per Ce, so its differences hold much of that gain, and aren't couplings of the spins.", "Its bands and formation energy have no values with spin–orbit coupling, since the further runs for that didn't find the crystal's magnetic state again.", "The sizes of their spin moments in μB with the coupling, and in brackets without it, are: Ce 0.93 (0.93), net 3.96 (2.00) per formula unit."]}}